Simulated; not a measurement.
{"formula": "Zr2VMnGe2", "space_group": "P-4m2", "property": "magnetic ground state among collinear orders", "method": {"name": "r²SCAN", "program": "dft", "known_error": "On metals of V to Ni other than oxides and halides in our tests, it told rightly whether a magnet has a net moment or is an antiferromagnet in 82 of 96, made strong magnets' net moments 14% too large on average, and gave moments to 13 of 22 that have no magnetic order. Its competing phases and elements may have used any of our builds. Put on one zero, their energies agreed within 0.13 meV per atom in nine of ten, but about one magnetic run in fifty ended in another state."}, "notes": ["The moments are spins alone, and a site's is that within a sphere whose radius is about 0.4 of its atom's shortest bond.", "Plain r²SCAN's moments in the antiferromagnetic metals that we tested were about right where the measured ones are large, but 1 to 2 μB too high where those are about 2 μB or less. Plain r²SCAN also gives moments, small or large, to many metals that have no magnetic order."], "caution": "Some of these results are doubtful; see the notes after them.", "structure": {"cell": {"a": 3.785, "c": 7.194}, "sites": [["Zr", "2g", 0, 0.5, 0.3564], ["V", "1a", 0, 0, 0], ["Mn", "1b", 0.5, 0.5, 0], ["Ge", "2g", 0, 0.5, 0.7494]], "relaxed_in": "r²SCAN", "starting_structure": "a calculated one from the Open Quantum Materials Database"}, "values": {"magnetic_order": "antiferromagnetic", "kind_of_order_is_decided_in_this_method": true, "net_moment_μB_per_formula_unit": 0.0, "site_moments_μB": {"Zr": [0.03, -0.03], "V": [1.82, -1.82], "Mn": [3.33, -3.33]}, "list_of_orders": [{"order": "the ground state's order (spins opposed in all of the Mn–V pairs at 2.67 Å, none of the V–V pairs at 3.77 Å and all at 7.21 Å)", "energy_meV_per_magnetic_atom": -7.3}, {"order": "spins opposed in all of the Mn–V pairs at 2.67 Å, none of the V–V pairs at 3.77 Å and half at 7.21 Å", "energy_meV_per_magnetic_atom": -3.8}, {"order": "Mn opposed to V (spins opposed in all of the Mn–V pairs at 2.67 Å, none of the V–V pairs at 3.77 Å and none at 7.21 Å)", "energy_meV_per_magnetic_atom": 0}]}, "ground_state": {"method": "r²SCAN", "program": "dft", "energy_above_hull_meV_per_atom": 15}, "notes_on_the_results": {"notes": ["By their coarse meshes of k-points, the list's energies can be several meV off.", "Spins are opposed in all of the Mn–V pairs at 2.68 Å and in none of the Mn–Mn pairs at 3.78 Å.", "This is the lowest state found from 11 collinear starts. The list's distances and energies, per V or Mn atom, are from rougher runs with fewer k-points, on the structure relaxed from parallel spins. With the two compared states relaxed and with the full k-points, this state lies 9.8 meV per V or Mn atom below the state that parallel spins led to. Some spins of a parallel start turned over by themselves, so there is no relaxed parallel state to compare with. The list leaves out further states, from +201 up."]}}